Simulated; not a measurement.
{"film": "amorphous Ga–Zn oxide (Ga:Zn = 1:2)", "defect": "two H in an oxygen vacancy", "method": "Plane-wave PAW DFT in VASP 6.6.1, with the potentials In_d, Ga_d_GW, Zn, O and H, at 450 eV, in a periodic amorphous cell of about 72 metal atoms, made self-consistent at the one k-point (¼, ¼, ¼). Each run begins with a rough one in PBEsol, which in a charged cell gives a BRMIX warning, as it starts from neutral atoms. Every run is a single point at a structure that r²SCAN relaxed in our DFT code, in a cell that a learned potential had quenched. A defect's structure is a minimum from a search about one site. It needn't be the lowest there, nor its charge the stable one. The cell has one defect for about 100 O, and a uniform background cancels any charge. Its O are matched to the perfect film's by the least movement, which also names any vacant site, and a distance from the defect is from the nearest of that site and its H. r²SCAN and LAK are meta-GGAs, and HSE06 is a screened hybrid. A shift is a core electron's binding energy, as XPS sees it, less its element's mean in the perfect cell. An initial-state shift has no hole, and is that of the depth of r²SCAN's 1s level, for the metals too. A shift with the hole comes from the cost in total energy of taking an electron from one atom's O 1s, In 3d, Ga 2p or Zn 2p shell and out of the cell, while the valence electrons relax, without spin, and the atoms and the other core electrons are held. That cost less the 1s level's depth is set against its mean over eight O, or two atoms of that metal, drawn at random from the perfect cell, and the difference is added to the initial-state shift. A defect's cell is aligned with the perfect one on the levels of the half of the atoms that lie furthest from the defect. The atoms described are any hydroxyl's O, the nearest metal to any H on metal and, where electrons are trapped, the nearby metal or pair of metals whose spheres gain most s electrons in r²SCAN. Beside an H, those must also match the metals that hold the electrons in our DFT code. If that leaves no O or no metal, the most changed one is added, which is that within 4 Å whose 1s level the defect moves most, up or down. In, Ga and Zn count as bonded to O within 2.65, 2.35 and 2.5 Å, and to H within 2.45, 2.2 and 2.25, and H to O within 1.3.", "film's_making": "The film is modelled by 7 cubic, periodic and stoichiometric cells of 156 atoms, with no surface and no hydrogen of their own. A learned potential cooled each from a melt, at 30 K/ps from 1,900 to 700 K, at no pressure. Most compositions were cooled more slowly, but those like this one then tend to crystallise. 1 more of this film's cells was dropped for beginning to crystallise. r²SCAN relaxed the cells to zero pressure, though a cube keeps a shear stress of about 1 GPa, and aged them: it put a vacancy (neutral, and +2) or a proton at each O, or a hydride beside each metal atom, relaxed, undid that and relaxed again, and kept any form that was over 0.04 eV lower with no O–O or metal–metal bond. A wider search can still find lower ones. A sputtered or ALD film isn't made so, and its structure may differ.", "known_errors": "An initial-state shift can have the wrong sign beside a defect: in our first 450 or so defects, r²SCAN's hole added 0.4 to 1.0 eV at a hydroxyl, and took 0.3 to 1.0 eV from a metal with trapped electrons, 0.2 ± 0.1 from a hydride's metal and 0.1 ± 0.2 from an O beside a vacancy. Beside a charged defect that was alone, with no free carriers, the shifts would be roughly 0.2 eV higher for each positive charge and lower for each negative one, which can be 100% of them, and that isn't added. The few drawn atoms leave the zero of the shifts with a hole unsure by about 0.04 eV, or 8% of a shift of 0.5 eV. In five defects' cells, a cutoff of 600 eV or four k-points moved r²SCAN's shifts by at most 0.01 eV, or 2% of their mean size. Between gases, such shifts were within about 5% of those of PySCF with all electrons, though each metal had only two or three gases. No larger cell was tried, and no second code has repeated a film.", "lab_check": "Against hydroxyls' measured O 1s shifts in eight crystalline hydroxides and oxyhydroxides, r²SCAN's were 14% (0.16 eV) off on average, mostly too small, which passes our bar of 25%. LAK's and HSE06's were 12% off. In amorphous InGaZnO₄, ZnGa₂O₄ and ZnAl₂O₄, seven separations of O 1s from a metal's line, less the same in that metal's own oxide, were 92% (0.23 eV) off in r²SCAN, which misses that bar, though the sources themselves scatter by 0.1 to 0.3 eV. The shifts of metal–metal bonds in GaSe and InSe had the right sign and were 33% too small, but are too few for a test. No shift at a vacancy or a hydride was checked.", "series": "XPS shifts: pairs of H in oxygen vacancies in amorphous Ga–Zn oxide (Ga:Zn = 1:2)", "cell": {"name": "cell 3, site 113", "atoms_with_no_defect": "Ga24 Zn48 O84", "side_Å": 12.61, "film's_density_g/cm³": 5.14}, "charge": "0", "hydrogen_is": "two H on metals", "metals_about_the_vacant_site_in_the_perfect_film": "GaZn3", "atoms_within_4_Å_of_the_defect_or_described_below,_by_their_numbers_in_this_cell,_xyz_in_Å": "the vacant site: -0.21 1.02 -0.89; H 155: 0.00 0.00 0.00; H 156: -0.50 1.38 -1.46; Ga 0: -0.67 2.66 -2.31; Zn 36: -1.45 -0.54 -0.61; Zn 54: -0.68 0.91 1.34; Zn 30: 1.56 -0.46 -1.01; O 83: 1.88 -1.49 0.57; Zn 25: 0.25 -2.56 0.74; O 129: -2.33 2.30 -3.20; O 91: 0.88 2.76 -3.37; O 125: -2.59 0.02 1.03; O 102: -1.65 2.54 1.02; O 82: -0.86 4.24 -1.37; O 108: -2.54 -0.54 -2.12; O 139: -1.60 -2.42 0.04; O 145: 0.21 0.47 2.88; O 138: 1.12 -0.93 -2.78; Ga 12: -2.45 0.47 -3.66; O 134: 1.05 3.37 0.66; Zn 64: 1.68 -0.76 2.52; O 118: 2.92 0.86 -1.09; Zn 63: 2.47 2.22 -2.33; Ga 19: -0.66 3.96 0.46; O 106: -0.94 0.11 -4.65; O 89: 0.33 -2.25 2.63; Zn 60: -0.31 -1.56 -3.79; O 88: 3.02 0.78 2.17; Ga 22: -3.28 1.71 1.24; Zn 40: -3.01 -1.90 1.38; Zn 58: 2.24 2.60 1.96; Zn 29: 0.97 1.65 -5.15; Zn 31: 3.94 0.44 0.47", "atoms": [{"line": "O 1s of atom 134", "is": "the most changed O within 4 Å", "neighbours_(and_how_many_O_each_metal_has)": "Ga at 1.82 Å (4 O), Zn at 1.91 Å (5 O), Zn at 1.91 Å (4 O)", "from_the_defect_Å": 3.08, "in_the_perfect_film": "Ga at 1.88 Å (4 O), Zn at 1.96 Å (5 O), Zn at 1.98 Å (4 O), Zn at 2.17 Å (4 O)", "moved_from_there_Å": 0.16, "initial-state_shift_in_r²SCAN_eV": -0.28, "of_which_the_change_from_the_perfect_film_eV": -0.42, "shift_with_the_hole_eV": {"r²SCAN": -0.25, "LAK": -0.24, "HSE06": -0.26}}, {"line": "Zn 2p of atom 36", "is": "the nearest metal to an H on metal", "neighbours": "O at 1.86, 1.99 and 2.07 Å; H at 1.67 Å; nearest metal Zn at 2.56 Å", "from_the_defect_Å": 1.67, "in_the_perfect_film": "O at 1.92, 1.93, 1.99 and 2.05 Å; nearest metal Zn at 2.78 Å", "moved_from_there_Å": 0.19, "initial-state_shift_in_r²SCAN_eV": 0.87, "of_which_the_change_from_the_perfect_film_eV": 0.63, "shift_with_the_hole_eV": {"r²SCAN": 0.44, "LAK": 0.42, "HSE06": 0.44}}, {"line": "Ga 2p of atom 0", "is": "the nearest metal to an H on metal", "neighbours": "O at 1.84, 1.87 and 1.92 Å; H at 1.54 Å; nearest metal Ga at 3.06 Å", "from_the_defect_Å": 1.54, "in_the_perfect_film": "O at 1.84, 1.84, 1.91 and 1.92 Å; nearest metal Ga at 3.09 Å", "moved_from_there_Å": 0.31, "initial-state_shift_in_r²SCAN_eV": 0.07, "of_which_the_change_from_the_perfect_film_eV": -0.39, "shift_with_the_hole_eV": {"r²SCAN": -0.08, "LAK": -0.07, "HSE06": -0.09}}], "other_atoms_within_4_Å": {"columns": "the atom (and its neighbours), its distance from the defect in Å, its initial-state shift in r²SCAN, and the change in that from the perfect film, in eV", "rows": ["Zn 54 (3 O and 1 H, was 4 O) 1.76 0.72 0.42", "Zn 30 (3 O and 1 H, was 4 O) 1.92 0.26 0.62", "O 83 (Zn4) 2.47 -0.11 -0.11", "Zn 25 (4 O) 2.67 -0.09 0.03", "O 129 (Ga3) 2.68 0.61 -0.30", "O 91 (GaZn3) 2.73 0.22 0.04", "O 125 (GaZn3, was GaZn2) 2.78 0.10 0.39", "O 102 (Ga2Zn) 2.83 0.02 0.23", "O 82 (Ga2Zn) 2.87 -0.05 -0.15", "O 108 (GaZn2, was GaZn3) 2.87 -0.05 -0.05", "O 139 (Zn4) 2.90 -0.12 0.01", "O 145 (GaZn2) 2.92 -0.59 -0.03", "O 138 (GaZn2) 3.03 -0.12 0.29", "Ga 12 (4 O) 3.08 -0.08 -0.15", "Zn 64 (5 O) 3.12 -0.56 0.01", "O 118 (Zn3) 3.14 -0.53 0.21", "Zn 63 (4 O) 3.21 0.50 0.16", "Ga 19 (4 O) 3.21 -0.17 -0.20", "O 106 (GaZn2, was GaZn3) 3.46 0.04 -0.23", "O 89 (GaZn3) 3.48 -0.67 -0.01", "Zn 60 (3 O, was 4 O) 3.75 0.36 0.34", "O 88 (GaZn3) 3.79 0.27 0.04", "Ga 22 (4 O) 3.80 -0.04 0.27", "Zn 40 (4 O) 3.82 -0.03 0.14", "Zn 58 (4 O) 3.95 -0.04 -0.17", "Zn 29 (4 O, was 5 O) 3.98 0.17 -0.02", "Zn 31 (4 O) 4.00 0.14 0.10"]}, "initial-state_shifts_in_r²SCAN_of_the_cell's_83_O": {"mean_change_from_the_perfect_film_of_the_15_within_4_Å_eV": -0.01, "greatest_eV": {"here": 0.92, "at_the_same_sites_in_the_perfect_film": 0.91}, "number_over_+0.8_eV": {"here": 3, "at_the_same_sites_in_the_perfect_film": 3}}, "mean_seconds_for_one_hole_on_16_vCPUs,_with_the_last_two_starting_from_r²SCAN's_orbitals": {"the start in PBEsol": 181, "r²SCAN": 242, "LAK": 246, "HSE06": 1961}, "run_times": ["r²SCAN ground state, with core levels and field gradients, in VASP, 2 runs (156 to 157 atoms): 485 to 522 s each on 16 vCPUs (AMD EPYC).", "single points with a core hole in r²SCAN, then LAK, then HSE06, in VASP, 3 runs (157 atoms): 2,244 to 2,825 s each on 16 vCPUs (AMD EPYC, Intel Xeon).", "LAK ground state, with core levels and field gradients, in VASP (157 atoms): 863 s on 16 vCPUs (AMD EPYC).", "HSE06 ground state, with core levels and field gradients, in VASP (157 atoms): 2,380 s on 16 vCPUs (Intel Xeon)."]}